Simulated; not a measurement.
{"formula": "Y2ScN3", "space_group": "Immm", "property": "surface energy and band edges", "of": {"face": "(1 0 3)", "termination": "Y2ScN3, with Y2ScN3 at 2.38 Å beneath it as cut"}, "method": {"name": "r²SCAN on a slab, with HSE06 for the band edges that are marked so", "program": "dft", "known_error": "In our tests on ten faces, ionisation energies were on average 0.4 eV off in HSE06 and 0.8 in r²SCAN, and up to 1.1 and 1.7 too low (MgO), and seven faces' affinities 0.3 and 0.4 eV off on average, and up to 0.9 and 1.2; the surface energy is untested."}, "notes": ["The cut breaks 11.7 Y–N (2.37 to 2.46 Å) and 5.8 Sc–N (2.32 Å) bonds per nm², for the two new faces together.", "The slab is bare and stoichiometric. A learned potential (PET-OMat) chose its cut and starting positions, from which r²SCAN relaxed it, with its middle held. A reconstruction may have been missed."], "caution": "The crystal's structure or ground state is in some doubt; see the notes after the results.", "structure": {"cell": {"a": 3.366, "b": 4.789, "c": 10.121}, "sites": [["Y", "4i", 0, 0, 0.3346], ["Sc", "2a", 0, 0, 0], ["N", "2d", 0.5, 0, 0.5], ["N", "4j", 0.5, 0, 0.1577]], "relaxed_in": "r²SCAN", "starting_structure": "a calculated one from the Alexandria database", "slab": {"atoms": 48, "thickness_A": 19.1, "surface_cell": {"a": 4.79, "b": 7.54, "gamma": 108.5}}}, "values": {"surface_energy_J_per_m2": 1.12, "ionisation_energy_eV": 3.4, "electron_affinity_eV": 2.91, "ionisation_energy_hse06_eV": 3.73, "electron_affinity_hse06_eV": 2.7, "gap_at_face_eV": 0.5, "tensile_surface_stress_averaged_over_directions_N_per_m": 2.8, "outer_atoms_move_out_from_slab_middle_A": {"N": -0.1, "Y": 0.01, "Sc": -0.19}}, "ground_state": {"method": "r²SCAN", "program": "dft", "energy_above_hull_meV_per_atom": 59, "magnetic_order": "none"}, "notes_on_the_results": {"notes": ["The remaining notes are on the crystal's structure and ground state.", "In r²SCAN, a gap as narrow as this crystal's is often half the real one, or less."]}, "run_times": {"this_property": ["The learned potential PET-OMat, first guess at the structure, which DFT may not use (6 atoms): 7 s on 4 vCPUs (AMD EPYC).", "The learned potential PET-OMat, screening and relaxations of candidate slabs, 3 runs (at most 128 atoms): from 20 s (1 face) to 2.7 min (14 faces) on 16 vCPUs (AMD EPYC), summing to 3.6 min.", "r²SCAN relaxation in a fixed cell, 6 runs (cell with vacuum): from 13 s (30 atoms, 21 k-points, 4 steps) to 24 s (42 atoms, 25 k-points, 5 steps) on 16 vCPUs (AMD EPYC), summing to 1.9 min.", "r²SCAN single point, 5 runs (cell with vacuum): from 13 s (30 atoms, 36 k-points) to 26 s (42 atoms, 36 k-points) on 16 vCPUs (AMD EPYC), summing to 1.7 min.", "r²SCAN single point, 7 runs: from 10 s (6 atoms, 396 k-points) to 28 s (30 atoms, 27 k-points, cell with vacuum) on 4 vCPUs (AMD EPYC), summing to 2.1 min.", "r²SCAN single point with band energies, 3 runs (cell with vacuum): from 27 s (42 atoms, 36 k-points, bands at 24 k-points) to 47 s (48 atoms, 27 k-points, bands at 23 k-points) on 16 vCPUs (AMD EPYC), summing to 2.0 min.", "r²SCAN single point with band energies (6 atoms, 243 k-points, bands at 1 k-point): 7 s on 4 vCPUs (AMD EPYC).", "HSE06 single point with band energies (6 atoms, 243 k-points, bands at 6 k-points): 10 s on 16 vCPUs (AMD EPYC).", "HSE06 single point, 3 runs (30 atoms, cell with vacuum): from 33 s (10 k-points) to 83 s (16 k-points) on 16 vCPUs (AMD EPYC), summing to 3.1 min.", "Together these used 3.5 vCPU-hours.", "These runs were for 3 cuts of its faces together."]}}